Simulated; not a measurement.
{"formula": "NaPbCrCl6", "space_group": "P-31c", "property": "effective masses", "method": {"name": "r²SCAN+U+rVV10 without spin–orbit coupling or phonons, as the bare bands' conductivity masses, averaged over each edge's carriers at 300 K", "program": "The DFT code and BoltzTraP2 26.3.1"}, "notes": ["A carrier's mass is the harmonic mean over directions.", "The distance to the next band is the least at one k-point, among the states within 0.1 eV of the edge.", "A density-of-states mass is that of one band with both spins which would hold as many carriers.", "Spin–orbit coupling on its heavy atoms can change the masses markedly.", "The moments are held in their order, which a real crystal may have lost at 300 K. Another order, even of nearly the same energy, can halve or double a heavy mass.", "These masses can depend strongly on the U, and with the same U two codes differed by a quarter in one of our tests. Real carriers in such a crystal may hop as small polarons, which are left out.", "Coordinates of k are in the reciprocal axes of the conventional cell.", "The remaining notes are on the crystal's structure and ground state.", "In our tests on five chlorides and bromides, the gap in r²SCAN with a U was up to 1.5 eV too narrow.", "r²SCAN+U+rVV10 can choose the wrong magnetic order, or give one to a crystal that really has none."], "caution": "Some of these results are doubtful; see the notes after them.", "structure": {"cell": {"a": 6.822, "c": 11.31}, "sites": [["Na", "2b", 0, 0, 0], ["Pb", "2c", "1/3", "2/3", 0.25], ["Cr", "2d", "2/3", "1/3", 0.25], ["Cl", "12i", 0.0572, 0.3808, 0.6274]], "relaxed_in": "r²SCAN+U+rVV10 (U = 1 eV on Cr)", "starting_structure": "a calculated one from the Alexandria database"}, "values": {"electron_mass_mₑ": 5.5, "electron_masses_by_direction_mₑ": {"in the ab plane": 6.9, "along c": 3.9}, "electron_density_of_states_mass_mₑ": 8.2, "effective_density_of_conduction_states_at_300_K_per_cm3": 5.9e+20, "conduction_bottom_at": "near k = (0.4, −0.2, 0.22)", "distance_to_the_next_conduction_band_of_its_spin_eV": 0.0, "distance_to_the_conduction_bottom_of_the_other_spin_eV": 1.33, "hole_mass_mₑ": 6.9, "hole_masses_by_direction_mₑ": {"in the ab plane": 6.3, "along c": 8.4}, "hole_density_of_states_mass_mₑ": 7.5, "effective_density_of_valence_states_at_300_K_per_cm3": 5.2e+20, "valence_top_at": "near k = (0.4, −0.2, 0.22)", "distance_to_the_next_valence_band_of_its_spin_eV": 0.0, "distance_to_the_valence_top_of_the_other_spin_eV": 0.31}, "ground_state": {"method": "r²SCAN+U+rVV10", "program": "dft", "energy_above_hull_meV_per_atom": 49, "magnetic_order": "ferromagnetic", "kind_of_order_is_decided_in_this_method": false}, "notes_on_the_results": {"notes": ["The remaining notes are on the crystal's structure and ground state.", "The magnetic order is undecided, since the lowest states are too close to rank with confidence.", "The gap depends on the order: in r²SCAN+U+rVV10 and on the same k-points, another state, with opposed spins and no net moment, has a gap that is 0.10 eV wider."], "on_the_method": {"known_error": "We have no test on magnets or on bands as narrow as its electrons' and holes', whose masses depend strongly on the functional and the U, and whose real carriers often hop as small polarons."}}, "run_times": {"this_property": ["r²SCAN+U+rVV10 single point with band energies, 6 runs (18 atoms, 144 k-points, spin-polarised): from 15 s (bands at 2 k-points) to 90 s (bands at 320 k-points) on 16 vCPUs (Intel Xeon), summing to 5.2 min.", "BoltzTraP2, band interpolation and Boltzmann transport (18 atoms, 8 bands, 198 irreducible k-points): 4 s on 4 vCPUs (AMD EPYC).", "Together these used 84 vCPU-minutes."]}}